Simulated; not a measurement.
{"reaction": "Ag(thd) → Ag + thd", "what": "Loss of thd from (2,2,6,6-tetramethyl-3,5-heptanedionato)silver as a radical, in the gas", "ligands": {"thd": "2,2,6,6-tetramethyl-3,5-heptanedionato"}, "about": "Each species is calculated as one uncharged molecule in vacuum, in its lowest form found, whatever its form in a real solid, liquid or vapour. Molecules are chosen to fill series, and some have never been made.", "series": ["Loss of thd from M(thd) as a radical, in the gas", "Loss of X from AgX as a radical, in the gas"], "method": {"program": "The DFT code, in Gaussian basis sets, with all electrons and scalar relativity (X2C).", "structures": "Shapes, conformers and spins were searched with the learned potential OrbMol-v2. The lowest few of each spin were then relaxed in PBE0-D3(BJ), which also gave the harmonic vibrations. That used x2c-TZVPPall on C and H, and the energies' basis on other atoms.", "energies": "Single points on those structures, each with a search for lower electronic states, in x2c-TZVPPall (quadruple zeta from K on) with added diffuse functions, and with no counterpoise correction. Open shells are unrestricted, and so is a singlet where that lowers it. Each species has the spin that is lowest in ωB97M-V, which is the main method. ωB97M(2) is a double hybrid. Its second-order term can fail badly for a partly filled d shell, above all in the first row.", "CCSD(T)": "On restricted Hartree–Fock orbitals, in x2c-TZVPPall, plus MP2's change on going to x2c-QZVPPall with added diffuse functions. Hf to Hg instead have cc-pwCVTZ-PP and cc-pwCVQZ-PP, with core potentials. The valence is correlated, with any shells just under it, and the rest is frozen. It isn't extrapolated to a complete basis.", "thermal_terms": "An ideal gas at 1 bar, of rigid rotors with PBE0-D3(BJ)'s unscaled harmonic vibrations. The entropy of modes under about 100 cm⁻¹ is damped by Grimme's formula. Only one conformer counts, so entropies and free energies of floppy molecules are rough. All the methods share these terms, and the spin–orbit shift.", "charges_and_bond_orders": "Intrinsic charges and spin populations come from the DFT code's own form of intrinsic atomic orbitals, and bond orders are Wiberg–Mayer indices in similar orbitals.", "spin_orbit_coupling": "Its shift is that of self-consistent two-component PBE0, in a triple-zeta basis with spin–orbit core potentials on heavy atoms. A light degenerate radical has its first-order lowering instead, and a free F, Cl or Br atom has its hydride's shift plus that lowering (an atom's from the DFT code's built-in PBE atom)."}, "check_against_measurements": "This reaction counts as unchecked, as the check had too few cases like it. On 30 measured transition metals' bond enthalpies (nearly all to F, Cl or methyl, and none of them to Zr or Hf), ωB97M-V is off by a mean of 18 kJ/mol (4.8%), and passes the marks that were set beforehand.", "check_of_the_search": "Of 139 random reactions that were searched again, with 2.5 times the effort and other random starts, 0 of 263 species and 2 of 32 saddles came out over 4 kJ/mol lower. The largest fall in a barrier was 41 kJ/mol (13%). The reaction enthalpies moved by a mean of 0.1 kJ/mol (0.04%). That leaves out 1 whose repeat hadn't ended.", "products_less_reactants": {"enthalpy_at_298_K_kJ_per_mol": {"ωB97M-V": 250.7, "PBE0-D3(BJ)": 223.9, "r²SCAN-D4": 231.4, "ωB97M(2)": 246.7, "CCSD(T)": 242.2}, "agreement": "The 5 values agree on its sign. They span 27 kJ/mol, or 11% of ωB97M-V's.", "its_parts_kJ_per_mol": {"ωB97M-V electronic energy": 255.1, "spin–orbit shift": 0.6, "PBE0-D3(BJ) zero-point energy": -8.2, "heating to 298 K": 3.1}, "PBE0-D3(BJ)_entropy_at_298_K_J_per_mol_K": 157, "ωB97M-V_Gibbs_energy_at_1_bar_kJ_per_mol": {"298 K": 204, "500 K": 171, "700 K": 139}, "D3(BJ)_dispersion's_part_of_PBE0's_value_kJ_per_mol": 9.2}, "the_broken_bond_in_PBE0-D3(BJ)": {"ligand": "thd", "binds": "by 2 of its 2 possible donor atoms", "distances_Å": {"Ag–O": [2.169, 2.169]}, "sum_of_those_bonds'_orders": 0.49, "ligand's_intrinsic_charge_e": -0.75, "ligand's_Bader_charge_e": -0.71, "electronic_energy_to_part_the_unrelaxed_fragments_kJ_per_mol": 278, "their_relaxation_afterwards_kJ_per_mol": {"the rest": 0, "the ligand": -51}}, "ceilings_on_the_rate": {"method": "A rough ceiling, as no path was searched: the equilibrium constant, times the rate at which the two products would rejoin if every collision of hard spheres 5 Å across did so, and at most kT/h. A barrier to rejoining, a change of spin or the need to line up makes the real rate lower, perhaps by powers of ten. It's the forward rate alone, in the high-pressure limit, so a small molecule at a reactor's pressure can be far slower, and a surface far faster. The rates aren't checked against measurements, and an error of 10 kJ/mol changes one 8-fold at 300 °C. The methods share their entropies, whose error can be tenfold too, and isn't in the spread.", "200 °C": {"log10_of_the_rate_per_s": {"ωB97M-V": -9.7, "PBE0-D3(BJ)": -6.8, "r²SCAN-D4": -7.6, "ωB97M(2)": -9.3, "CCSD(T)": -8.8}, "spread_across_methods_in_powers_of_ten": 3.0, "in_ωB97M-V": {"set_by": "the products' parting", "ΔH_kJ_per_mol": 251, "log10_of_the_prefactor_of_exp(−ΔH/RT)_per_s": 18.0}}, "300 °C": {"log10_of_the_rate_per_s": {"ωB97M-V": -4.9, "PBE0-D3(BJ)": -2.5, "r²SCAN-D4": -3.1, "ωB97M(2)": -4.5, "CCSD(T)": -4.1}, "spread_across_methods_in_powers_of_ten": 2.4, "in_ωB97M-V": {"set_by": "the products' parting", "ΔH_kJ_per_mol": 251, "log10_of_the_prefactor_of_exp(−ΔH/RT)_per_s": 18.0}}, "400 °C": {"log10_of_the_rate_per_s": {"ωB97M-V": -1.5, "PBE0-D3(BJ)": 0.6, "r²SCAN-D4": 0.0, "ωB97M(2)": -1.2, "CCSD(T)": -0.8}, "spread_across_methods_in_powers_of_ten": 2.1, "in_ωB97M-V": {"set_by": "the products' parting", "ΔH_kJ_per_mol": 251, "log10_of_the_prefactor_of_exp(−ΔH/RT)_per_s": 18.0}}}, "species": [{"species": "Ag(thd)", "name": "(2,2,6,6-tetramethyl-3,5-heptanedionato)silver", "formula": "C11H19AgO2", "spin": "singlet", "spins_tried": ["singlet", "triplet"], "starts_relaxed": {"by the learned potential": 42, "by DFT, until clearly higher": 3}, "in_PBE0-D3(BJ)": {"bonds_to_the_centre": [{"ligand": "thd", "count": 1, "binds": "by 2 of its 2 possible donor atoms", "distances_Å": {"Ag–O": [2.169, 2.169]}, "sum_of_those_bonds'_orders": 0.49, "ligand's_intrinsic_charge_e": -0.75}], "angles_degrees": {"O–Ag–O": [93]}, "centre's_charge_e": {"intrinsic": 0.75, "Bader": 0.7}, "dipole_moment_D": 1.64, "highest_filled_level_eV": -6.19, "orbital_gap_eV": 3.98, "zero_point_energy_kJ_per_mol": 739.0, "entropy_at_298_K_J_per_mol_K": 538, "strongest_harmonic_infrared_bands_[cm⁻¹,km/mol]": [[1470, 358], [1487, 384], [1559, 385], [1637, 461], [3116, 185]], "atoms_Å": "Ag 0.000 0.000 0.000; C -2.427 2.321 -3.509; C -1.031 2.872 -3.209; C -1.072 4.393 -3.288; C -0.042 2.347 -4.252; C -0.599 2.307 -1.843; O -0.576 1.045 -1.811; C -0.284 3.200 -0.804; C 0.132 2.965 0.518; C 0.408 4.168 1.440; C -0.521 4.037 2.650; C 0.192 5.531 0.796; C 1.863 4.062 1.902; O 0.320 1.851 1.083; H -3.157 2.687 -2.783; H -2.425 1.232 -3.476; H -2.749 2.642 -4.503; H -1.784 4.820 -2.579; H -0.092 4.838 -3.107; H -1.388 4.690 -4.291; H -0.347 2.668 -5.251; H -0.003 1.259 -4.230; H 0.964 2.732 -4.066; H -0.376 4.237 -1.065; H -0.313 4.835 3.367; H -1.568 4.117 2.349; H -0.377 3.077 3.142; H -0.840 5.669 0.469; H 0.413 6.311 1.527; H 0.851 5.687 -0.061; H 2.044 3.102 2.383; H 2.550 4.160 1.058; H 2.087 4.859 2.615"}}, {"species": "Ag", "name": "silver atom", "formula": "Ag", "spin": "doublet", "⟨S²⟩_in_ωB97M-V": 0.75, "in_PBE0-D3(BJ)": {"centre's_intrinsic_spin_population": 1.0, "dipole_moment_D": 0.0, "highest_filled_level_eV": -5.29, "orbital_gap_eV": 2.48, "zero_point_energy_kJ_per_mol": 0.0, "entropy_at_298_K_J_per_mol_K": 173, "atoms_Å": "Ag 0.000 0.000 0.000"}}, {"species": "thd", "name": "the neutral radical of the 2,2,6,6-tetramethyl-3,5-heptanedionato ligand", "formula": "C11H19O2", "smiles": "CC(C)(C)C(=O)C=C([O])C(C)(C)C", "spin": "doublet", "⟨S²⟩_in_ωB97M-V": 0.768}], "run_times": ["search over shapes, conformers and spins, with the learned potential OrbMol-v2, 2 runs (32 to 33 atoms): 176 s each on 4 vCPUs (AMD EPYC, Intel Xeon).", "PBE0-D3(BJ) relaxations and vibrations, in the DFT code, 2 runs (32 to 33 atoms): 229 to 695 s each on 16 vCPUs (AMD EPYC).", "single points in four functionals, with PBE0's charges and bond orders, in the DFT code, 2 runs (32 to 33 atoms): 104 to 329 s each on 16 vCPUs (AMD EPYC).", "PBE0-D3(BJ) relaxations and vibrations, in the DFT code (1 atoms): 11 s on 4 vCPUs (AMD EPYC).", "single points in four functionals, with PBE0's charges and bond orders, in the DFT code (1 atoms): 19 s on 4 vCPUs (AMD EPYC).", "PBE0 single points without and with spin–orbit coupling, in the DFT code (33 atoms): 37 s on 16 vCPUs (AMD EPYC).", "CCSD(T) in a triple-zeta basis, and MP2 in a quadruple-zeta one, in the DFT code, 2 runs (32 to 33 atoms): 81 to 175 s each on one H200.", "PBE0 single points without and with spin–orbit coupling, in the DFT code (1 atoms): 4 s on 4 vCPUs (AMD EPYC).", "CCSD(T) in a triple-zeta basis, and MP2 in a quadruple-zeta one, in the DFT code (1 atoms): 6 s on 4 vCPUs (AMD EPYC).", "PBE0 single points without and with spin–orbit coupling, in the DFT code (32 atoms): 446 s on 8 vCPUs (AMD EPYC).", "PBE0-D3(BJ) single points of the two unrelaxed fragments, in the DFT code (32 atoms): 28 s on 8 vCPUs (AMD EPYC)."]}